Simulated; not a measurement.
{"film": "amorphous In–Ga–Zn oxide (In:Ga:Zn = 1:3:2)", "defect": "one F in place of an O", "method": "Plane-wave PAW DFT in our DFT code, at the one k-point (¼, ¼, ¼) and at the film's own fixed lattice. r²SCAN found the structures, with the middle of a smooth cutoff at 330 eV in the searches and then at 540 eV. HSE06, DD-PBE0 and HISS are single points at those structures, at 510 eV. DD-PBE0 has 1/ε∞ = 0.294 of exact exchange, by the film's calculated ε∞, and HISS is a double range-separated hybrid. An even number of electrons was relaxed without spin, and then tested for a lower magnetic state in r²SCAN, but not in the hybrids. \"HSE06, relaxed\" is no single point, but has each structure converged again in HSE06. At each charge DFT relaxed starting structures about the site. Where a first round of those gave a form of the wanted sort, with an even number of electrons, a learned potential proposed more. The lowest form of that sort was taken, which needn't be the lowest in the cell. Where hops were searched, it then settled, step by step, into any lower minimum that it reaches with its charge kept, either over less than 0.2 eV or, if that minimum is no hop away, by a way no higher than its lowest hop. The film wasn't annealed about it. At +1 it's the ion F⁻ at the chosen O's site, or within 2.5 Å of it. At −1, r²SCAN searched for a form that traps two further electrons on metals, of which one lies within 4.2 Å of that site or of the ion. Where there is none, or the level (+1/−1) lies over the conduction edge, it's a shallow donor as far as this search shows, and any such trap is at most metastable. Its starts had the ion at or beside its site, so that form and level are for an ion that has had no time to diffuse away. Parting into a neutral vacancy and a distant ion is often lower, and is estimated apart, where both were calculated. That adds the vacancy's formation energy to that of the added ion that is its cell's lowest in r²SCAN, with no interaction or barrier. Charge 0 wasn't searched, since all three traps of one electron that we tested gave it to the band in a larger cell. A formation energy has the Fermi level at the same method's conduction edge, counts F from ½F₂ and O from ½O₂ at rest, and has Kumagai and Oba's correction for a charge's images. A level (q/q′) is the Fermi level at which those charges' lowest forms tie. Unless they say otherwise, levels are counted from the same method's conduction edge in the perfect cell, with its atoms at rest, so a positive one is in the band. The valence edge is that cell's highest filled level, and a level under it means that the holes would rather be in the band. Two charges' forms may lie at different places, and what is calculated from both then includes the energy of that move. A site that has no such form, as one that traps nothing, has no value. Two sites that lead to one form count once. Each quantity is over the sites that have it in all the methods shown, if there are at least four, and a method that lacks over a fifth of its sites isn't shown. Any groups are by the metals about the defect's anion, or for a level or a filling about the O that was taken out.", "film's_making": "The film is modelled by 8 cubic, periodic and stoichiometric cells of 168 atoms, with no surface and no hydrogen of their own. A learned potential cooled each from a melt, at 10 K/ps from 1,900 to 700 K, at no pressure. r²SCAN relaxed the cells to zero pressure, though a cube keeps a shear stress of about 1 GPa, and aged them: it put a vacancy (neutral, and +2) or a proton at each O, or a hydride beside each metal atom, relaxed, undid that and relaxed again, and kept any form that was over 0.04 eV lower with no O–O or metal–metal bond. A wider search can still find lower ones. A sputtered or ALD film isn't made so, and its structure may differ.", "known_errors": {"levels": "At 30 sites of ten such defects in three compositions, r²SCAN's search was repeated with up to twice the starts and other random shakes. Of their 55 forms, 51 kept their energy within 0.05 eV. The other four differed by 0.3 to 0.5 eV (20 to 35% of r²SCAN's mean gap), two each way, so a search can miss a lower form. The two that fell were among the five traps beside F or Cl, so the level (+1/−1) may well be too high, there by 0.15 eV. In cells four times as large, relaxed again in r²SCAN at the lower cutoff and with no new search, 55 formation energies moved by 0.13 eV, and 39 levels by 0.12 (root mean squares; both about 9% of that gap). Those of charged added O, of two holes and of two trapped electrons moved by up to 0.5. At the same structures, 16 r²SCAN levels differed in VASP by 0.04 eV, and 47 formation energies by 0.08 (root mean squares; 3 and 6% of that gap). From each method's conduction edge, 27 two-electron levels of added O, and of N, F or Cl in an O's place, lay on average 0.60 eV higher in r²SCAN than in the RPA with G₀W₀'s edge, and 0.42 higher in HSE06 (20 and 14% of G₀W₀'s gap). DD-PBE0's and HISS's differed from the RPA's by 2 and 4% of it (root mean squares)."}, "lab_check": {"levels": "No energy or level of this defect in an amorphous film was compared with a measurement, so those and their trends with composition are unchecked. In crystals, the enthalpies of making ZnF₂ and GaF₃ from their metals' oxides and F₂, with O₂ given off, were compared with measured ones, at 298 K and with r²SCAN's harmonic modes. HSE06's were 2.5% off (0.05 eV for each F; a root mean square), within our bar of 0.2 eV, r²SCAN's and DD-PBE0's 3%, and HISS's 6%. In crystalline In₂O₃ and ZnO, r²SCAN's search found no form that traps further electrons. That agrees with measured films of In₂O₃ and (Mg,Zn)O, in which F is a shallow donor, though most of their F gives no carrier. HSE06's gap of amorphous InGaZnO₄ is 21% under measured ones, and DD-PBE0's and HISS's are 8 to 9% over."}, "density_g/cm³": 5.48, "sites": "16 in 8 cells, each an O that was chosen at random, apart from its cell's others", "of_which_had_their_hops_searched,_and_so_could_settle_lower": 16, "mean_gap_eV": {"r²SCAN": 1.67, "HSE06": 2.83, "DD-PBE0": 3.97, "HISS": 3.77, "HSE06, relaxed": 2.89}, "sites_with_a_form_from_r²SCAN's_search,_by_charge": {"+1": 16, "−1": 16}, "sites_with_both_even_charges,_by_the_stablest_at_the_conduction_edge": {"r²SCAN": {"+1": 16}, "HSE06": {"+1": 16}, "DD-PBE0": {"−1": 11, "+1": 5}, "HISS": {"+1": 9, "−1": 7}, "HSE06, relaxed": {"+1": 14}}, "the level (+1/−1) from the conduction edge, in eV": {"sites": 14, "mean": {"r²SCAN": 0.58, "HSE06": 0.36, "DD-PBE0": -0.09, "HISS": 0.08, "HSE06, relaxed": 0.33}, "standard_deviation": {"r²SCAN": 0.17, "HSE06": 0.17, "DD-PBE0": 0.18, "HISS": 0.2, "HSE06, relaxed": 0.17}, "least": {"r²SCAN": 0.38, "HSE06": 0.18, "DD-PBE0": -0.29, "HISS": -0.16, "HSE06, relaxed": 0.13}, "most": {"r²SCAN": 0.92, "HSE06": 0.72, "DD-PBE0": 0.28, "HISS": 0.47, "HSE06, relaxed": 0.69}, "note": "At 4 of the 14 the trap is shallow in r²SCAN, and a larger cell may not hold it."}, "the formation energy at charge +1, in eV": {"sites": 15, "mean": {"r²SCAN": -0.57, "HSE06": -0.28, "DD-PBE0": 0.19, "HISS": 0.15, "HSE06, relaxed": -0.25}, "standard_deviation": {"r²SCAN": 0.39, "HSE06": 0.37, "DD-PBE0": 0.37, "HISS": 0.39, "HSE06, relaxed": 0.37}, "least": {"r²SCAN": -0.95, "HSE06": -0.69, "DD-PBE0": -0.24, "HISS": -0.34, "HSE06, relaxed": -0.66}, "most": {"r²SCAN": 0.5, "HSE06": 0.68, "DD-PBE0": 1.13, "HISS": 1.09, "HSE06, relaxed": 0.71}}, "the formation energy at charge −1, in eV": {"sites": 15, "mean": {"r²SCAN": 0.62, "HSE06": 0.46, "DD-PBE0": 0.03, "HISS": 0.33, "HSE06, relaxed": 0.43}, "standard_deviation": {"r²SCAN": 0.46, "HSE06": 0.47, "DD-PBE0": 0.47, "HISS": 0.48, "HSE06, relaxed": 0.47}, "least": {"r²SCAN": 0.15, "HSE06": 0.01, "DD-PBE0": -0.44, "HISS": -0.18, "HSE06, relaxed": -0.03}, "most": {"r²SCAN": 1.69, "HSE06": 1.59, "DD-PBE0": 1.19, "HISS": 1.59, "HSE06, relaxed": 1.56}, "HSE06's_mean_by_the_metals": {"GaZn": "0.64 at 4 sites", "InGaZn": "0.20 at 3 sites"}, "note": "At 4 of the 15 the trap is shallow in r²SCAN, and a larger cell may not hold it."}, "the Fermi level at which the ion at charge +1 would take two electrons and part into a neutral vacancy and a distant ion, from the conduction edge, in eV": {"sites": 13, "mean": {"r²SCAN": 0.45, "HSE06": 0.22, "DD-PBE0": -0.24, "HISS": -0.09, "HSE06, relaxed": 0.19}, "standard_deviation": {"r²SCAN": 0.2, "HSE06": 0.2, "DD-PBE0": 0.19, "HISS": 0.21, "HSE06, relaxed": 0.2}, "least": {"r²SCAN": 0.16, "HSE06": -0.06, "DD-PBE0": -0.51, "HISS": -0.41, "HSE06, relaxed": -0.09}, "most": {"r²SCAN": 0.81, "HSE06": 0.62, "DD-PBE0": 0.16, "HISS": 0.28, "HSE06, relaxed": 0.59}}, "the energy of filling the same site's vacancy from ½F₂, from charge 0 to +1, with electrons at the conduction edge, in eV": {"sites": 12, "mean": {"r²SCAN": -4.4, "HSE06": -3.95, "DD-PBE0": -3.57, "HISS": -3.98, "HSE06, relaxed": -3.91}, "standard_deviation": {"r²SCAN": 0.36, "HSE06": 0.35, "DD-PBE0": 0.34, "HISS": 0.34, "HSE06, relaxed": 0.35}, "least": {"r²SCAN": -5.01, "HSE06": -4.59, "DD-PBE0": -4.2, "HISS": -4.55, "HSE06, relaxed": -4.56}, "most": {"r²SCAN": -3.85, "HSE06": -3.4, "DD-PBE0": -3.04, "HISS": -3.45, "HSE06, relaxed": -3.37}, "note": "Those that have it needn't be typical."}, "the energy of filling the same site's vacancy from ½F₂, from charge +2 to +1, with electrons at the conduction edge, in eV": {"sites": 12, "mean": {"r²SCAN": -4.57, "HSE06": -4.63, "DD-PBE0": -5.19, "HISS": -5.36, "HSE06, relaxed": -4.66}, "standard_deviation": {"r²SCAN": 0.62, "HSE06": 0.64, "DD-PBE0": 0.66, "HISS": 0.7, "HSE06, relaxed": 0.65}, "least": {"r²SCAN": -5.37, "HSE06": -5.42, "DD-PBE0": -5.98, "HISS": -6.2, "HSE06, relaxed": -5.45}, "most": {"r²SCAN": -3.31, "HSE06": -3.36, "DD-PBE0": -3.89, "HISS": -4.0, "HSE06, relaxed": -3.37}, "note": "Those that have it needn't be typical."}}